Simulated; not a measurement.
{"formula": "CuH4P2O6", "space_group": "P2_1/c", "property": "altermagnetism and spin splitting", "method": {"name": "r²SCAN", "program": "dft", "known_error": "Its classing of a given order agreed with a second analysis for all 137 antiferromagnets in our tests, so it is as sure as the calculated order and structure."}, "notes": ["The remaining notes are on the crystal's structure and ground state.", "r²SCAN binds monovalent Cu in oxides too weakly against divalent Cu and the metal, by about 0.1 eV for each Cu atom in our test against measurement. So it makes Cu₂O unstable against CuO and Cu, though the real one is stable.", "r²SCAN can choose the wrong magnetic order, or give one to a crystal that really has none."], "caution": "The crystal's structure or ground state is in some doubt; see the notes after the results.", "values": {"is_altermagnet": false, "largest_spin_moment_within_a_sphere_μB": 0.73, "best_other_order_less_best_altermagnet_meV_per_magnetic_atom": -3.1}, "structure": {"cell": {"a": 7.506, "b": 9.961, "c": 7.426, "beta": 99.48}, "sites": [["Cu", "4e", 0.1932, 0.0823, 0.0701], ["H", "4e", 0.0115, 0.6212, 0.9195], ["H", "4e", 0.255, 0.6482, 0.3426], ["H", "4e", 0.3748, 0.0861, 0.4662], ["H", "4e", 0.4743, 0.6806, 0.633], ["P", "4e", 0.0362, 0.7034, 0.7734], ["P", "4e", 0.453, 0.0683, 0.7712], ["O", "4e", 0.027, 0.6161, 0.6031], ["O", "4e", 0.1011, 0.1843, 0.2537], ["O", "4e", 0.236, 0.7464, 0.3228], ["O", "4e", 0.3142, 0.0074, 0.877], ["O", "4e", 0.356, 0.1253, 0.585], ["O", "4e", 0.4007, 0.0316, 0.26]], "relaxed_in": "r²SCAN", "starting_structure": "a measured one from the Crystallography Open Database"}, "ground_state": {"method": "r²SCAN", "program": "dft", "energy_above_hull_meV_per_atom": 98, "magnetic_order": "antiferromagnetic"}, "notes_on_the_results": {"notes": ["In the calculated order, spins are parallel out to 5.00 Å, and opposed in all of the Cu–Cu pairs at 5.15 Å and in none at 6.55 Å. The real crystal's pattern can be another.", "It isn't an altermagnet, since a translation takes one spin's atoms to the other's, which makes the two spins' bands the same at every k-point. Of the orders that were searched, the best altermagnet lies 3.1 meV per Cu higher. That compares the best order of each sort on the structure and k-points of the search's rougher runs, and so leaves out what each gains by relaxing.", "The remaining notes are on the crystal's structure and ground state.", "Without a U, the gap in r²SCAN of a compound with moments on an open d shell can be several times too narrow."]}}